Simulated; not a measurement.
{"formula": "HfRh6Ge4", "space_group": "P-6m2", "property": "plasma frequency and Fermi velocity", "method": {"name": "r²SCAN", "program": "The DFT code and BoltzTraP2 26.3.1", "known_error": "In our tests on 28 metals, its plasma frequencies missed the measured ones by 13% in the median and were mostly too high, most of all in the magnets Fe and FeSn, at 1.7 and 2.6 times the measured."}, "notes": ["BoltzTraP2 interpolated the bands from 273 irreducible k-points. The sums over the Fermi surface are at 300 K, without spin–orbit coupling. The plasma frequency is Drude's, unscreened. All electrons are taken to have one mean free path λ, which isn't calculated. Correlations that make electrons heavier are left out."], "values": {"plasma_frequency_eV": 3.04, "rms_fermi_velocity_1e5_m_per_s": 3.81, "resistivity_times_mean_free_path_1e-16_ohm_m2": 22.4, "lowest_plasma_frequency_eV": 2.67, "highest_plasma_frequency_eV": 3.66, "resistivity_times_mean_free_path_along_best_axis_1e-16_ohm_m2": 17.8, "resistivity_times_mean_free_path_along_worst_axis_1e-16_ohm_m2": 25.8}, "structure": {"cell": {"a": 7.177, "c": 3.697}, "sites": [["Hf", "1a", 0, 0, 0], ["Rh", "3j", 0.5334, 0.4666, 0], ["Rh", "3k", 0.1929, 0.8071, 0.5], ["Ge", "1c", "1/3", "2/3", 0], ["Ge", "3k", 0.8051, 0.1949, 0.5]], "relaxed_in": "r²SCAN", "starting_structure": "a calculated one, made by putting other elements into a structure from the Materials Project or the Crystallography Open Database and relaxing it with the learned potential PET-OMat"}, "ground_state": {"method": "r²SCAN", "program": "dft", "energy_above_hull_meV_per_atom": 60, "magnetic_order": "none"}, "notes_on_the_results": {"notes": ["The plasma frequency is 2.67 eV in the ab plane and 3.66 along c, with a root mean square of 3.04. On their own k-mesh, these sums have 0.36 states per eV and atom at the Fermi level.", "The resistivity times λ is 25.8 × 10⁻¹⁶ Ω m² in the ab plane and 17.8 along c, with a harmonic mean of 22.4."]}, "run_times": {"this_property": ["r²SCAN single point with band energies (11 atoms, 396 k-points, bands at 56 k-points): 30 s on 4 vCPUs (AMD EPYC).", "r²SCAN single point with band energies, 4 runs (11 atoms, 396 k-points): from 12 s (bands at 120 k-points) to 34 s (bands at 320 k-points) on 16 vCPUs (AMD EPYC), summing to 92 s.", "BoltzTraP2, band interpolation and Boltzmann transport, 3 runs (11 atoms, 6 bands): from 3 s (120 irreducible k-points) to 4 s (273 irreducible k-points) on 4 vCPUs (AMD EPYC), summing to 11 s.", "Together these used 27 vCPU-minutes."]}}